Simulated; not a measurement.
{"formula": "Ca8CuN2", "space_group": "C2/m", "property": "plasma frequency and Fermi velocity", "method": {"name": "r²SCAN", "program": "The DFT code and BoltzTraP2 26.3.1", "known_error": "In our tests on 28 metals, its plasma frequencies missed the measured ones by 13% in the median and were mostly too high, most of all in the magnets Fe and FeSn, at 1.7 and 2.6 times the measured."}, "notes": ["BoltzTraP2 interpolated the bands from 1459 irreducible k-points. The sums over the Fermi surface are at 300 K, without spin–orbit coupling. The plasma frequency is Drude's, unscreened. All electrons are taken to have one mean free path λ, which isn't calculated. Correlations that make electrons heavier are left out."], "structure": {"cell": {"a": 13.178, "b": 7.426, "c": 6.564, "beta": 106.1}, "sites": [["Ca", "4i", 0.1362, 0, 0.7264], ["Ca", "4i", 0.3646, 0, 0.2695], ["Ca", "8j", 0.1436, 0.2485, 0.2856], ["Cu", "2a", 0, 0, 0], ["N", "4i", 0.253, 0, 0.5003]], "relaxed_in": "r²SCAN", "starting_structure": "a calculated one from the Alexandria database"}, "values": {"plasma_frequency_eV": 2.27, "rms_fermi_velocity_1e5_m_per_s": 3.38, "resistivity_times_mean_free_path_1e-16_ohm_m2": 34.3, "lowest_plasma_frequency_eV": 1.88, "highest_plasma_frequency_eV": 2.56, "resistivity_times_mean_free_path_along_best_axis_1e-16_ohm_m2": 27.8, "resistivity_times_mean_free_path_along_worst_axis_1e-16_ohm_m2": 45.7}, "ground_state": {"method": "r²SCAN", "program": "dft", "energy_above_hull_meV_per_atom": 100, "magnetic_order": "none"}, "notes_on_the_results": {"notes": ["The plasma frequency is 2.56 eV along b, 2.32 at 8° from c and 1.88 at 8° from the normal to the bc plane, with a root mean square of 2.27. On their own k-mesh, these sums have 0.48 states per eV and atom at the Fermi level.", "The resistivity times λ is 27.8 × 10⁻¹⁶ Ω m² along b, 33.8 at 5° from c and 45.7 at 5° from the normal to the bc plane, with a harmonic mean of 34.3."]}, "run_times": {"this_property": ["r²SCAN single point with band energies, 7 runs (11 atoms, 144 k-points): from 8 s (bands at 72 k-points) to 41 s (bands at 1,459 k-points) on 16 vCPUs, summing to 2.4 min.", "BoltzTraP2, band interpolation and Boltzmann transport, 4 runs (11 atoms, 6 bands): from 3 s (72 irreducible k-points) to 9 s (1,459 irreducible k-points) on 4 vCPUs (AMD EPYC), summing to 19 s.", "Together these used 39 vCPU-minutes."]}}